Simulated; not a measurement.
{"formula": "KFeF4", "space_group": "Pnma", "property": "electric field gradients and quadrupole couplings", "method": {"name": "r²SCAN+U (U = 2.5 eV on Fe)", "program": "dft", "known_error": "In our tests on 74 crystals, none a known magnet or with a U, 83 quadrupole couplings lay typically 10% from the measured ones, but small ones can be far off, and in four salts with nearly degenerate d orbitals Fe's Mössbauer splittings were mostly 1.6 to 3 times too large."}, "notes": ["The gradients are for atoms at rest. Vzz is the tensor's principal value of largest size. A coupling is the size of eQVzz/h, for the isotope's tabulated quadrupole moment Q (Stone, IAEA, INDC(NDS)-0833, 2021). A site's number counts its element's sites in the structure's order.", "The gradients are those of the magnetic state, whose order, uneven filling of the orbitals or slight distortion can give a site a gradient or an asymmetry that the structure's symmetry forbids. Where it makes a site's atoms differ, the largest is given. An NQR line leaves out the hyperfine field of that order, which would split it.", "The remaining notes are on the crystal's structure and ground state.", "A measured crystal that otherwise matches it is reported with a distortion to a lower symmetry, which the calculated one lacks.", "In our tests on five chlorides and bromides, the gap in r²SCAN with a U was up to 1.5 eV too narrow. We have tested no fluoride, whose gap may be several eV too narrow.", "r²SCAN+U can choose the wrong magnetic order, or give one to a crystal that really has none."], "caution": "Some of these results are doubtful; see the notes after them.", "structure": {"cell": {"a": 12.21, "b": 7.607, "c": 7.793}, "sites": [["K", "4c", 0.0138, 0.25, 0.1241], ["K", "4c", 0.0276, 0.25, 0.6253], ["Fe", "8d", 0.248, 0.5008, 0.3745], ["F", "4c", 0.2829, 0.25, 0.3379], ["F", "4c", 0.2887, 0.25, 0.9112], ["F", "8d", 0.0966, 0.0468, 0.3657], ["F", "8d", 0.101, 0.0496, 0.884], ["F", "8d", 0.2463, 0.0408, 0.6244]], "relaxed_in": "r²SCAN+U (U = 2.5 eV on Fe)", "starting_structure": "a calculated one from the Materials Project"}, "values": {"sites": {"K1": {"Vzz_1e21_V_per_m2": -2.06, "asymmetry": 0.47, "Vzz_axis": "along b", "isotope": "39K", "quadrupole_coupling_size_MHz": 3.01, "highest_NQR_line_MHz": 1.56}, "K2": {"Vzz_1e21_V_per_m2": -1.54, "asymmetry": 0.85, "Vzz_axis": "along b", "isotope": "39K", "quadrupole_coupling_size_MHz": 2.25, "highest_NQR_line_MHz": 1.25}, "Fe": {"Vzz_1e21_V_per_m2": -7.3, "asymmetry": 0.02}, "F1": {"Vzz_1e21_V_per_m2": 10.5, "asymmetry": 0.12}, "F2": {"Vzz_1e21_V_per_m2": 10.4, "asymmetry": 0.13}, "F3": {"Vzz_1e21_V_per_m2": 6.57, "asymmetry": 0.02}, "F4": {"Vzz_1e21_V_per_m2": 6.59, "asymmetry": 0.05}, "F5": {"Vzz_1e21_V_per_m2": 11.5, "asymmetry": 0.12}}}, "ground_state": {"method": "r²SCAN+U", "program": "dft", "energy_above_hull_meV_per_atom": 0, "magnetic_order": "antiferromagnetic"}, "notes_on_the_results": {"notes": ["Where the asymmetry is near 1, Vzz's sign and axis say little."]}, "run_times": {"this_property": ["r²SCAN+U single point with electric field gradients (48 atoms, 75 k-points, spin-polarised): 3.3 min on 16 vCPUs (Intel Xeon)."]}}